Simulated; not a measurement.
{"fragment": "cyclo[CH2CH2CH2CH2CHCH]", "formula": "C6H10", "face": "Ru(10-11)", "about": "Part of a network of reactions for the thermal atomic layer deposition of Ru on itself. The slab was cut from the crystal at rev-vdW-DF2's lattice (a = 2.711, c = 4.276 Å), and is 6.5 Å thick, with its lowest 50% of atoms held. In rev-vdW-DF2 its surface energy is 10% above that of the lowest face that was tried, (0001). In rev-vdW-DF2's tests of this slab with Cl, CO and an adatom, a finer k-mesh than the energies' moved an energy of adsorption by up to 0.02 eV (1.0%), a wider cell (where the site was the same) by 0.008 eV (0.4%), and more held layers by 0.09 eV (4.8%), where the percentages are of those energies' mean size.", "method": "Plane-wave PAW DFT. rev-vdW-DF2 made the structures and vibrations, from starts that learned potentials proposed, and r²SCAN+rVV10, optB88-vdW and RPBE are single points on those structures. optB88-vdW is close kin to rev-vdW-DF2, so their agreement shows little, and RPBE has no dispersion, so it binds large fragments too weakly. A star marks what is adsorbed. Each fragment is alone in its cell on a clean face, where a film that grows is crowded and rough. Energies are electronic, with no zero-point energy unless they say so. The slab is Ru56, with its lowest 28 atoms held, in a cell of 0.93 nm² by 25 Å, with a dipole correction. Its k-mesh is 2×2 shifted for structures and 3×3 for energies, which are extrapolated from a Gaussian smearing of 0.2 eV. Each energy had a search for lower electronic states. rev-vdW-DF2's also tested for a magnet, and the other methods have spin only where it found one. Free molecules and solids were relaxed in rev-vdW-DF2 too, in cells and meshes of their own, and each method has one cutoff for them and the slab. Atoms count as bonded within 1.22 times the sum of their covalent radii plus 0.1 Å, and hollows of different stacking aren't told apart. Wavenumbers are with the slab held still, so by the reduced mass the stretch of a bond to one of its atoms is too low, by up to about half where that atom is much the lighter.", "search": "The learned potential PET-MAD relaxed 112 starts, which were made by docking it at random sites. It then tried 96 changes to the lowest. Another learned potential relaxed 144 more starts. DFT relaxed 5 of the proposed structures.", "known_errors": ["Against 9 binding energies of H, O and small molecules on Ru, Rh and Ir, derived from measurements, the mean absolute error was 0.33 eV (29% of the mean size) in rev-vdW-DF2, 0.49 (43%) in r²SCAN+rVV10, 0.33 (29%) in optB88-vdW and 0.29 (25%) in RPBE. In rev-vdW-DF2, all of them were too strong. RPBE's error is mostly that of NH₃ and two alkanes, which it binds too weakly or not at all. In rev-vdW-DF2, 7 differences between them of over 0.2 eV (0.61 on average) were 25% off, and 100% had the right sign. So rev-vdW-DF2 missed our pass mark (0.2 eV and 25%, with differences under 50% off and 85% right in sign). Trends between faces are barely tested. No measured case had a halogen, a precursor or a large ligand, or was on Mo or a compound.", "A random 75 early fragments were searched again, about three times as hard and from another seed. In rev-vdW-DF2 that found a state over 0.1 eV lower (3% of a mean formation energy) in 6 of them, by at most 0.8 eV. The larger ones among them had had about 50 to 65 starts on PET-MAD, where later ones have 112."], "first_starts_that_became_something_else_on_PET-MAD": {"cyclo[CCH2CH2CH2CH2CH]* + H*": 1}, "adsorption_energy_eV": {"reaction": "cyclo[CH2CH2CH2CH2CHCH](g) → cyclo[CH2CH2CH2CH2CHCH]*", "rev-vdW-DF2": -1.7, "r²SCAN+rVV10": -2.01, "optB88-vdW": -1.61, "RPBE": -0.3, "range": "1.71 eV, 122% of their mean size (0.40 eV without RPBE)", "signs": "agree"}, "formation_energy_eV": {"reaction": "6 CH4(g) → cyclo[CH2CH2CH2CH2CHCH]* + 7 H2(g)", "rev-vdW-DF2": 3.53, "r²SCAN+rVV10": 3.91, "optB88-vdW": 3.6, "RPBE": 5.72, "range": "2.19 eV, 52% of their mean size (0.38 eV without RPBE)", "signs": "agree"}, "desorption": {"about": "Whole, by detailed balance with an ideal gas, assuming that every collision sticks with no barrier, on 15 sites a nm². It may react sooner. The adsorbate's atoms vibrate harmonically on a rigid slab, with imaginary modes and those under 50 cm⁻¹ raised to that, which understates the entropy of what is loosely bound.", "°C": [200, 300, 400], "rev-vdW-DF2_zero_point_change_on_adsorbing_eV": -0.08, "free_energy_of_adsorption_at_10_Pa_eV": {"rev-vdW-DF2": [-0.47, -0.2, 0.06], "r²SCAN+rVV10": [-0.77, -0.51, -0.24], "optB88-vdW": [-0.38, -0.11, 0.15]}, "log10_rate_constant_per_s": {"rev-vdW-DF2": [-1.1, 2.1, 4.3], "r²SCAN+rVV10": [-4.3, -0.5, 2.1], "optB88-vdW": [-0.1, 2.9, 5.0], "range": [4.2, 3.4, 2.9]}, "unbound_at_this_structure_or_too_weakly_bound_for_a_rate_in": ["RPBE"]}, "in_rev-vdW-DF2": {"bonded": "C to 2 Ru (×2); H to 1 Ru (×2)", "bonds_to_the_slab_Å": {"C1–Ru(s)": [2.15, 2.39], "H2–Ru(s)": [1.96], "C3–Ru(s)": [2.15, 2.44], "H4–Ru(s)": [2.0]}, "own_bonds_Å": {"C1–H2": 1.15, "C1–C3": 1.47, "C3–H4": 1.15, "C3–C5": 1.52, "C5–C8": 1.53, "C8–C11": 1.53, "C1–C14": 1.53, "C11–C14": 1.53}, "bader_charge_e": -0.29, "bader_charges_e": {"C1": -0.22, "C3": -0.2, "C5": 0.05, "C8": 0.04, "C11": 0.05, "C14": 0.05}, "work_function_eV": {"clean": 5.2, "with_it": 4.3}, "d_band_centre_of_the_bonded_atoms_when_clean_eV": -1.38, "largest_move_of_a_slab_atom_Å": 0.1, "wavenumbers_cm-1": "49 68 93 114 192 210 317 360 421 439 493 626 762 780 846 852 872 948 986 1006 1029 1031 1073 1127 1133 1143 1189 1219 1242 1276 1287 1311 1319 1326 1393 1415 1427 1437 2342 2394 2737 2883 2896 2915 2937 2945 2972 2975", "poses_and_their_eV_above_it_on_the_structures_mesh": [["C to 2 Ru (×2); H to 1 Ru (×2)", 0.0], ["C to 2 Ru (×2); H to 1 Ru (×2)", 0.02], ["C to 2 Ru (×2); H to 1 Ru (×2)", 0.09], ["C to 1 Ru (×3); H to 1 Ru", 0.12]], "structure_Å": "C1 0.00 0.00 1.77; H2 1.06 -0.45 1.65; C3 -1.01 -1.06 1.89; H4 -0.53 -2.10 1.80; C5 -2.05 -1.02 3.00; H6 -3.00 -1.43 2.64; H7 -1.70 -1.69 3.81; C8 -2.24 0.38 3.58; H9 -2.73 1.03 2.83; H10 -2.90 0.33 4.46; C11 -0.88 0.98 3.96; H12 -1.01 1.94 4.48; H13 -0.36 0.30 4.65; C14 -0.01 1.20 2.72; H15 -0.38 2.10 2.17; H16 1.03 1.45 2.99; Ru(s) 1.33 0.10 -0.22; Ru(s) -1.36 0.10 0.10; Ru(s) -1.31 -2.62 0.04"}, "run_times": ["a search for a fragment's poses with the learned potential PET-MAD (72 atoms): 356 s on 16 vCPUs (AMD EPYC).", "relaxations with a learned potential, and not DFT (72 atoms): 27 s on one shared H100.", "rev-vdW-DF2 relaxation of a slab, 6 runs (56 to 72 atoms): 27 to 275 s each on 16 vCPUs (AMD EPYC, Intel Xeon).", "rev-vdW-DF2 single point on a slab, with a search for lower electronic states, 3 runs (56 to 72 atoms): 19 to 736 s each on 16 vCPUs (AMD EPYC, Intel Xeon).", "r²SCAN+rVV10 single point on a slab, with a search for lower electronic states, 2 runs (56 to 72 atoms): 107 to 213 s each on 16 vCPUs (AMD EPYC, Intel Xeon).", "optB88-vdW single point on a slab, with a search for lower electronic states, 2 runs (56 to 72 atoms): 54 to 68 s each on 16 vCPUs (Intel Xeon).", "RPBE single point on a slab, with a search for lower electronic states, 2 runs (56 to 72 atoms): 29 to 105 s each on 16 vCPUs (AMD EPYC, Intel Xeon).", "rev-vdW-DF2 force constants of an adsorbate by finite differences in the DFT code, 3 runs (72 atoms): 495 to 807 s each on 16 vCPUs (AMD EPYC, Intel Xeon)."]}